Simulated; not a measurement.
{"formula": "SrNb5Se8", "space_group": "C2/m", "property": "Bader charges", "method": {"name": "r²SCAN, with Bader's analysis of the density", "program": "our DFT code", "known_error": "In our tests on over 100 crystals, our DFT code's and VASP's mean charges of an element differed by 0.01 e in the median, and by about 0.3 e at most, in perchlorates, where our DFT code's match a calculation with all the electrons."}, "notes": ["Sites are numbered by element in the order of the structure's list, and are given only where an element's atoms differ by 0.05 e or more.", "A Bader charge is not an oxidation state: in a salt it's usually smaller, and in an alloy it also counts how the atoms share the space.", "Our own script averages the atoms' charges, and gives any maximum of the density on a bond between two like atoms of a non-metal or metalloid to those atoms.", "Electrons between the atoms, as in an electride, count as an atom's unless the density has a maximum there."], "caution": "The crystal's structure or ground state is in some doubt; see the notes after the results.", "structure": {"cell": {"a": 18.331, "b": 3.543, "c": 9.366, "beta": 104.69}, "sites": [["Sr", "2a", 0, 0, 0], ["Nb", "2d", 0, 0.5, 0.5], ["Nb", "4i", 0.1403, 0, 0.486], ["Nb", "4i", 0.2125, 0, 0.8773], ["Se", "4i", 0.0744, 0, 0.689], ["Se", "4i", 0.2603, 0, 0.3408], ["Se", "4i", 0.3544, 0, 0.9988], ["Se", "4i", 0.4223, 0, 0.7045]], "relaxed_in": "r²SCAN", "starting_structure": "a calculated one from the Materials Project"}, "values": {"mean_charges_e": {"Sr": 1.5, "Nb": 1.31, "Se": -1.01}, "charges_of_unlike_sites_e": {"Nb1": 1.24, "Nb2": 1.43, "Nb3": 1.23, "Se1": -0.97, "Se2": -1.02, "Se3": -1.03, "Se4": -1.01}, "mean_basin_volumes_Å3": {"Sr": 19.0, "Nb": 14.6, "Se": 25.3}}, "ground_state": {"method": "r²SCAN", "program": "our DFT code", "energy_above_hull_meV_per_atom": 110, "magnetic_order": "antiferromagnetic", "kind_of_order_is_decided_in_this_method": false}, "notes_on_the_results": {"notes": ["The remaining notes are on the crystal's structure and ground state.", "The magnetic order is undecided, since the lowest states are too close to rank with confidence. DFT often gives a metal weak moments that the real one lacks, so this one's may not be real."]}, "run_times": {"this_property": ["Our DFT code, r²SCAN single point with Bader charges (28 atoms, 180 k-points, spin-polarised): 3.2 min on 16 vCPUs (AMD EPYC)."]}}